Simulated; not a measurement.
{"formula": "LaCrSbO6", "space_group": "Cc", "property": "magnetic ordering temperature, exchange couplings and magnons", "method": {"name": "r²SCAN+U (U = 1 eV on Cr) fit to collinear orders' energies, with a classical Monte Carlo", "program": "The DFT code and UppASD 6.0.2", "known_error": "On oxides and fluorides with a U it was mostly too low, and came within a quarter of the measured ordering temperature for 7 of 9 in our first test but only 1 of 11 in a second, where it gave 0.1 to 2 times the measured one, and it was far too high for a ferromagnetic iodide."}, "notes": ["The couplings are from the energies of collinear orders, with the relaxed crystal held. 15 runs were made, in cells of up to 72 atoms. The k-meshes have 12 to 24 points.", "The magnons are from linear spin-wave theory without anisotropy.", "The Curie–Weiss temperature is much rougher than an ordering temperature, and can have the wrong sign where couplings compete.", "A coupling's neighbours are the number of such pairs that an atom of its first site has, on average.", "With the same couplings, quantum spins S would have mean-field and Curie–Weiss temperatures (S + 1)/S times as large as these classical ones.", "With a U the couplings and magnons may still be too strong. Classical spins order too low, which can hide that in the temperature.", "The values leave out spin–orbit coupling.", "The remaining notes are on the crystal's structure and ground state.", "In our tests on oxides, the gap in r²SCAN with a U missed measured ones by 0.5 eV on average, and was about as often too wide as too narrow.", "r²SCAN+U can choose the wrong magnetic order, or give one to a crystal that really has none.", "With a U, an order of the d orbitals can distort a crystal far more than it really does."], "caution": "The crystal's structure or ground state is in some doubt; see the notes after the results.", "structure": {"cell": {"a": 5.131, "b": 8.992, "c": 10.411, "beta": 90.74}, "sites": [["La", "4a", 0, 0.0049, 0], ["Cr", "4a", 0.0004, 0.3355, 0.2501], ["Sb", "4a", 0.0109, 0.3356, 0.75], ["O", "4a", 0.1355, 0.4978, 0.1439], ["O", "4a", 0.1896, 0.1875, 0.1474], ["O", "4a", 0.2118, 0.1878, 0.6447], ["O", "4a", 0.322, 0.3127, 0.3525], ["O", "4a", 0.3288, 0.3145, 0.8561], ["O", "4a", 0.3933, 0.0109, 0.8548]], "relaxed_in": "r²SCAN+U (U = 1 eV on Cr)", "starting_structure": "a calculated one from the Alexandria database"}, "values": {"neel_temperature_K": 5.5, "mean_field_temperature_K": 11, "curie_weiss_temperature_K": 1.0, "model_keeps_the_order": true, "magnon_bandwidth_meV": 3.7, "fastest_magnon_speed_km_per_s": 1.1, "slowest_magnon_speed_km_per_s": 0.64, "mean_spins_with_what_they_induce_μB": {"Cr": 2.0}, "chief_couplings": [{"pair": "Cr–Cr", "distance_Å": 5.13, "neighbours": 2, "spins": "parallel", "J_meV": 0.4}, {"pair": "Cr–Cr", "distance_Å": 5.18, "neighbours": 2, "spins": "opposed", "J_meV": -1.18}, {"pair": "Cr–Cr", "distance_Å": 5.18, "neighbours": 2, "spins": "opposed", "J_meV": 0.44}, {"pair": "Cr–Cr", "distance_Å": 5.98, "neighbours": 2, "spins": "parallel", "J_meV": 0.2}, {"pair": "Cr–Cr", "distance_Å": 5.98, "neighbours": 2, "spins": "opposed", "J_meV": 0.09}, {"pair": "Cr–Cr", "distance_Å": 6.03, "neighbours": 2, "spins": "opposed", "J_meV": 0.0}, {"pair": "Cr–Cr", "distance_Å": 7.84, "neighbours": 2, "spins": "parallel", "J_meV": 0.19}]}, "ground_state": {"method": "r²SCAN+U", "program": "dft", "energy_above_hull_meV_per_atom": 22, "magnetic_order": "antiferromagnetic"}, "notes_on_the_results": {"notes": ["They are fitted to E = −Σ J e·e over pairs of unit vectors, so a positive J favours parallel spins. There are 7 couplings, out to 7.8 Å, which take in those of longer bonds. The fit misses the energies by 0.00 meV per spin, where those energies span 3.4 meV per spin.", "All of one atom's couplings add up to: Cr +2.87 meV. In such a sum each counts as positive where it favours this order. In the model, parallel spins lie 1.3 meV per spin above this order, with the structure held.", "In the model this order is stable against every small turn, so no spiral, canting or other order lies lower.", "The remaining notes are on the crystal's structure and ground state.", "The crystal's relaxation began in space group P-31c with 18 atoms in the primitive cell, and didn't keep that symmetry.", "Learned potentials relaxed some other structures of this formula and put them higher, and DFT didn't calculate them, so one may still be lower."]}, "run_times": {"this_property": ["r²SCAN+U single point, 15 runs (spin-polarised): from 21 s (36 atoms, 24 k-points) to 72 s (72 atoms, 18 k-points) on 16 vCPUs (AMD EPYC), summing to 11 min.", "UppASD, classical Heisenberg Monte Carlo temperature scan with the model's ground state and spin waves (4 spins and 28 couplings per cell, supercells of some thousands of spins): 17 s on 16 vCPUs (AMD EPYC).", "Together these used 2.9 vCPU-hours."]}}